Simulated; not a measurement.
{"formula": "K2MnO4", "space_group": "Pnma", "property": "orbital make-up of the electronic states", "method": {"name": "r²SCAN+U (U = 1.7 eV on Mn), with Löwdin's projections of the states", "program": "our DFT code", "known_error": "In our tests on eleven compounds of Cr to Ni, VASP's U, which acts on other orbitals than our DFT code's, gave the d states 1 to 9 points more of the valence edge, in one made the lowest empty state another band's, and moved the d states' centre up by up to 0.4 eV and the anion's p down by up to 0.6 in the five where those were compared, while another choice of orbitals often changes a share by 10 to 60% of itself."}, "notes": ["Our DFT code projects the states on free atoms' orbitals, made orthogonal by Löwdin's method, and our own script averages over energy, so counts and shares are approximate.", "A shell's centre is the mean energy of the middle 80% of its filled states, over all its element's atoms, and its marks are the means around their 10% and 90% points. Its count includes its share of the bonds, so a formally empty shell has one too.", "What a shell has below the lowest energy that is counted, as in the 2s bands of N, O and F, is left out, so its count can be short.", "Energies are from the valence-band top, and states are counted down to −12 eV, or −17 for K 3p. A shell may have gaps between its marks, so its centre is a mean and needn't be a level. Weight in a distant band can pull a mark far out, and the centre too.", "The U lowers the filled states of the shell that it acts on and raises the empty ones, so these figures depend on its size.", "The shares of the highest filled and the lowest empty state are means over any states that are degenerate with them. Those within 0.3 eV can differ, since a flatter band nearby can outweigh that state.", "The rest of the states lies in shells that aren't named, such as most elements' outer s, or in no orbital, as between the atoms. Most metals' empty p shells aren't projected on, so their neighbours' counts and shares take in part of that weight.", "The remaining notes are on the crystal's structure and ground state.", "In our tests on oxides, the gap in r²SCAN with a U missed measured ones by 0.5 eV on average, and was about as often too wide as too narrow.", "r²SCAN+U can choose the wrong magnetic order, or give one to a crystal that really has none."], "caution": "The crystal's structure or ground state is in some doubt; see the notes after the results.", "values": {"filled_shells": {"K 3p": {"electrons_per_atom": 6.0, "centre_eV": -12.61, "lower_mark_eV": -12.9, "upper_mark_eV": -12.3}, "Mn 3d": {"electrons_per_atom": 4.8, "centre_eV": -5.23, "lower_mark_eV": -6.0, "upper_mark_eV": -3.0}, "O 2p": {"electrons_per_atom": 4.8, "centre_eV": -3.31, "lower_mark_eV": -5.3, "upper_mark_eV": -1.7}}, "shares_within_0.3_eV_of_the_valence_band_top_percent": {"O 2p": 61, "Mn 3d": 35, "the rest": 3}, "shares_within_0.3_eV_of_the_conduction_band_bottom_percent": {"O 2p": 51, "Mn 3d": 45, "the rest": 4}, "shares_of_the_highest_filled_state_percent": {"O 2p": 64, "Mn 3d": 34, "the rest": 2}, "shares_of_the_lowest_empty_state_percent": {"Mn 3d": 47, "O 2p": 47, "the rest": 6}, "other_spins_edge_below_the_valence_band_top_eV": 1.53, "other_spins_edge_above_the_conduction_band_bottom_eV": 0.92, "top_and_bottom_have_opposite_spins": false}, "structure": {"cell": {"a": 7.628, "b": 5.812, "c": 10.321}, "sites": [["K", "4c", 0.0145, 0.25, 0.1965], ["K", "4c", 0.3377, 0.25, 0.9133], ["Mn", "4c", 0.2708, 0.25, 0.5785], ["O", "4c", 0.2038, 0.25, 0.427], ["O", "4c", 0.4848, 0.25, 0.5818], ["O", "8d", 0.1919, 0.0218, 0.6513]], "relaxed_in": "r²SCAN+U (U = 1.7 eV on Mn)", "starting_structure": "a calculated one from the Materials Project"}, "ground_state": {"method": "r²SCAN+U", "program": "our DFT code", "energy_above_hull_meV_per_atom": 0, "magnetic_order": "ferromagnetic", "kind_of_order_is_decided_in_this_method": false}, "notes_on_the_results": {"notes": ["The highest energy at which K 3p holds most of the states is −12.24 eV, and the next band begins 6.05 eV above that.", "The remaining notes are on the crystal's structure and ground state.", "The magnetic order is undecided, since the lowest states are too close to rank with confidence.", "The gap depends on the order: in r²SCAN+U and on the same k-points, another state, with opposed spins and no net moment, has a gap that is 0.20 eV wider.", "The electrons with a U may settle in several states, and this is the lowest that a search found in this cell."]}, "run_times": {"this_property": ["Our DFT code, r²SCAN+U single point with density of states (28 atoms, 60 k-points, 480-point k-mesh for the density of states, spin-polarised): 2.5 min on 16 vCPUs (AMD EPYC)."]}}